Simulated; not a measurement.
{"material": "PdSn₃ on c-BN(110)", "family": "contacts to nitride semiconductors", "design": {"semiconductor": "c-BN", "face": "(110)", "contact": "PdSn3"}, "name": "PdSn₃ on c-BN(110)", "semiconductor": "c-BN", "semiconductor_face": "(110)", "contact": "PdSn3", "contact_structure": "relaxed from COD 1536193", "contact_space_group": "Cmce", "spin": "none, so any magnetic order is left out", "terminating_element": null, "segregated_element": null, "method": "Periodic cells of alternating semiconductor and contact, each with two interfaces and its own orientation of the contact, which takes the strain. The learned potential PET-MAD chose each cell's endings and arrangement. Our DFT code then relaxed all but the semiconductor's middle in r²SCAN (PAW, 480 eV). A barrier joins r²SCAN's Fermi level to the bulk's HSE06 band edges through the electrostatic potential in that middle, with spin–orbit coupling in the valence edge. It and the interface energy are means of the cell's two interfaces. The interface energy is against the bulk semiconductor and the strained contact, whose strain energy is the learned potential's, at the chemical potentials given, which are in the middle of any range that is left free, and against the pure element for any added atoms. That with no reservoir has each cell at the potentials that favour it least, of those that the two crystals allow. A relaxation has settled once its forces are under 0.12 eV/Å and the next step promises under 0.03 eV, or once they are under 0.35 eV/Å and two steps have gained under 0.03 eV.", "check_against_measurements": {"summary": "This method failed its comparison with measurements on such contacts. Against published electron barriers of 13 contacts on GaN and AlN, it was 1.16 eV off (root mean square), though studies of n-type and p-type layers differ by more than that among themselves. Within one study, the difference between two contacts was 1.00 eV off, which is worse than the 0.42 eV of predicting none. AlGaN₂, BN, most compounds and interface energies are unchecked. That comparison came before the search was made to favour stoichiometric faces, and a rerun of most of its cases was still worse than predicting none. The calculated gaps of GaN and AlN are 3.15 and 5.61 eV, against a measured 3.43 (Liu et al., MRS Proceedings) and 6.02 (Physical Review B 82, 075208, 2010). So these values are this method's, and aren't known to be a real contact's.", "properties": {}}, "notes": ["with one cell, the barrier is that of the arrangement found, and another search could give a different one", "every interface is clean and at 0 K; the search lets the outer 3 to 4 Å of each crystal mix, which for a reactive metal can take up most or all of the contact, as that may be only 11 Å thick", "the search is short and can miss the lowest arrangement, and the barriers have no image lowering or band bending", "the k-mesh is shifted to leave out the zone's centre, so states at a band's very edge aren't sampled; a negative barrier means that the Fermi level lies in the band, and its size is rough", "VASP supplied the band edges' small steps from the k-mesh to the true extrema, and the spin–orbit shift", "in choosing the cells, any more or less N than a stoichiometric face has was priced at whichever end of the semiconductor's range of chemical potentials favours it least"], "electron_barrier_eV": 2.42, "hole_barrier_eV": 3.36, "hse06_band_gap_eV": 5.78, "interface_energy_J_per_m2": 3.41, "interface_energy_with_no_reservoir_J_per_m2": 3.55, "values_are": "means over the cells", "cells_without_a_result": 0, "barrier_standard_error_eV": 0.33, "barrier_standard_error_is": "from the difference between a cell's two interfaces", "chemical_potentials_against_the_elements_eV": {"B": -1.32, "N": -1.32, "Pd": -0.6, "Sn": -0.2}, "cells": [{"contact_face": "(110)", "contact_strains_percent": [-4.2, -4.4], "area_angstrom2": 55.4, "formula": "B96N96Pd9Sn22", "electron_barrier_eV": 2.42, "hole_barrier_eV": 3.36, "interface_energy_J_per_m2": 3.41, "rough_electron_barriers_at_the_semiconductors_upper_and_lower_faces_from_the_field_in_its_middle_eV": [2.09, 2.75], "k_mesh": [4, 4, 1], "largest_force_eV_per_angstrom": 0.222, "relaxation_settled": true, "thickest_mixed_layer_angstrom": 0.0, "contact_atoms": 31, "contact_atoms_over_3.6_angstrom_from_the_semiconductors": 22, "structure_from_the_learned_potential": {"lattice_angstrom": [[5.11, 3.613, 0.0], [-5.11, 7.227, 0.0], [-0.827, 0.55, 34.586]], "species": ["Pd", "Sn", "Sn", "Pd", "Sn", "Sn", "Sn", "Sn", "Pd", "Pd", "N", "N", "N", "N", "N", "N", "B", "B", "B", "B", "B", "B", "N", "N", "N", "N", "N", "N", "B", "B", "B", "B", "B", "B", "N", "N", "N", "N", "N", "N", "B", "B", "B", "B", "B", "B", "B", "B", "N", "B", "N", "N", "B", "N", "N", "B", "B", "N", "N", "N", "N", "B", "B", "N", "B", "B", "B", "B", "N", "N", "N", "N", "N", "N", "N", "N", "B", "B", "B", "B", "B", "B", "N", "N", "N", "N", "N", "N", "B", "B", "B", "B", "B", "B", "N", "N", "N", "N", "N", "N", "B", "B", "B", "B", "B", "B", "N", "N", "N", "N", "N", "N", "B", "B", "B", "B", "B", "B", "N", "N", "N", "N", "N", "N", "B", "B", "B", "B", "B", "B", "N", "N", "N", "N", "N", "N", "B", "B", "B", "B", "B", "B", "N", "B", "N", "N", "B", "N", "B", "B", "N", "N", "B", "B", "N", "N", "N", "N", "N", "N", "B", "B", "B", "B", "B", "B", "B", "B", "B", "B", "B", "B", "N", "N", "N", "N", "N", "N", "B", "N", "B", "N", "B", "B", "N", "N", "B", "N", "N", "B", "B", "B", "B", "B", "B", "B", "N", "N", "N", "N", "N", "N", "Pd", "Sn", "Sn", "Sn", "Sn", "Pd", "Sn", "Sn", "Pd", "Sn", "Sn", "Sn", "Sn", "Pd", "Sn", "Sn", "Pd", "Sn", "Sn", "Sn", "Sn"], "cartesian_positions_angstrom": [[-0.794, 10.132, -14.358], [-3.202, 6.349, -13.73], [-0.004, 5.374, -13.754], [2.742, 5.147, -13.334], [1.914, 2.667, -12.755], [-0.385, 8.035, -12.502], [-0.321, 0.464, -11.791], [-2.547, 3.671, -11.741], [0.024, 4.159, -11.394], [-2.802, 7.757, -11.301], [-2.56, 6.237, -9.604], [2.547, 6.212, -9.591], [0.013, 2.639, -9.59], [0.007, 6.236, -9.569], [-0.012, 9.83, -9.565], [2.563, 2.642, -9.533], [1.306, 1.9, -9.44], [-1.26, 5.53, -9.434], [1.257, 5.53, -9.378], [-1.295, 9.156, -9.369], [-1.265, 1.937, -9.367], [-3.84, 5.56, -9.356], [-1.284, 4.47, -8.336], [1.277, 8.074, -8.341], [-3.837, 8.081, -8.321], [-1.283, 8.074, -8.326], [3.837, 4.473, -8.327], [1.278, 4.464, -8.324], [-0.005, 7.199, -8.31], [-2.556, 3.59, -8.306], [2.559, 3.587, -8.298], [-0.002, -0.025, -8.306], [0.001, 3.579, -8.309], [-2.559, 7.197, -8.304], [2.552, 6.306, -7.03], [-2.555, 6.302, -7.024], [-0.001, 6.307, -7.027], [-0.002, 9.918, -7.023], [-0.002, 2.695, -7.02], [2.556, 2.692, -7.011], [-1.273, 5.406, -7.001], [1.278, 1.793, -6.994], [1.272, 5.406, -6.995], [-1.276, 1.796, -6.993], [-1.279, 9.017, -6.989], [-3.834, 5.405, -6.992], [-2.55, 7.216, -5.737], [0.003, 7.212, -5.741], [1.28, 8.112, -5.744], [-2.551, 3.601, -5.74], [3.836, 4.506, -5.741], [-1.277, 4.503, -5.745], [0.002, -0.008, -5.738], [1.28, 4.507, -5.742], [1.281, 0.886, -5.74], [0.004, 3.606, -5.736], [2.559, 3.604, -5.732], [-1.272, 8.113, -5.74], [-2.553, 6.311, -4.473], [0.001, 6.312, -4.472], [0.005, 9.929, -4.472], [1.284, 5.419, -4.462], [-1.27, 1.804, -4.46], [2.562, 6.314, -4.472], [-3.83, 5.415, -4.462], [-1.271, 9.03, -4.462], [1.282, 1.804, -4.463], [-1.274, 5.414, -4.461], [0.004, 2.702, -4.471], [2.56, 2.698, -4.468], [1.278, 8.13, -3.194], [1.278, 0.903, -3.194], [3.832, 4.517, -3.194], [-1.278, 4.517, -3.194], [-1.278, 8.13, -3.194], [1.278, 4.517, -3.194], [-2.555, 7.227, -3.194], [2.555, 3.613, -3.194], [0.0, 3.613, -3.194], [0.0, 7.227, -3.194], [-5.11, 7.227, -3.194], [-2.555, 3.613, -3.194], [-2.555, 6.323, -1.916], [2.555, 2.71, -1.916], [0.0, 2.71, -1.916], [0.0, 6.323, -1.916], [0.0, 9.936, -1.916], [2.555, 6.323, -1.916], [-1.278, 9.033, -1.916], [-1.278, 1.807, -1.916], [1.278, 5.42, -1.916], [-3.832, 5.42, -1.916], [1.278, 1.807, -1.916], [-1.278, 5.42, -1.916], [-1.278, 8.13, -0.639], [3.832, 4.517, -0.639], [1.278, 4.517, -0.639], [1.278, 8.13, -0.639], [1.278, 0.903, -0.639], [-1.278, 4.517, -0.639], [-5.11, 7.227, -0.639], [0.0, 3.613, -0.639], [-2.555, 3.613, -0.639], [-2.555, 7.227, -0.639], [2.555, 3.613, -0.639], [0.0, 7.227, -0.639], [0.0, 9.936, 0.639], [0.0, 2.71, 0.639], [2.555, 6.323, 0.639], [-2.555, 6.323, 0.639], [2.555, 2.71, 0.639], [0.0, 6.323, 0.639], [1.278, 1.807, 0.639], [1.278, 5.42, 0.639], [-1.278, 5.42, 0.639], [-1.278, 9.033, 0.639], [-1.278, 1.807, 0.639], [-3.832, 5.42, 0.639], [1.278, 0.903, 1.916], [1.278, 4.517, 1.916], [-1.278, 4.517, 1.916], [-1.278, 8.13, 1.916], [3.832, 4.517, 1.916], [1.278, 8.13, 1.916], [2.555, 3.613, 1.916], [-2.555, 3.613, 1.916], [0.0, 7.227, 1.916], [-5.11, 7.227, 1.916], [0.0, 3.613, 1.916], [-2.555, 7.227, 1.916], [2.555, 2.71, 3.194], [2.555, 6.323, 3.194], [0.0, 6.323, 3.194], [0.0, 9.936, 3.194], [0.0, 2.71, 3.194], [-2.555, 6.323, 3.194], [-1.278, 1.807, 3.194], [-1.278, 5.42, 3.194], [-3.832, 5.42, 3.194], [1.278, 1.807, 3.194], [1.278, 5.42, 3.194], [-1.278, 9.033, 3.194], [-1.281, 4.508, 4.472], [2.56, 3.609, 4.464], [1.282, 4.506, 4.471], [1.272, 0.9, 4.477], [0.001, 3.613, 4.461], [3.828, 4.516, 4.476], [-0.007, 0.002, 4.46], [-2.559, 7.227, 4.461], [1.277, 8.125, 4.473], [-1.28, 8.123, 4.476], [-2.557, 3.609, 4.465], [0.001, 7.227, 4.462], [2.554, 2.702, 5.746], [-0.003, 2.71, 5.746], [-2.557, 6.321, 5.744], [-0.005, 9.937, 5.745], [-0.001, 6.314, 5.743], [2.552, 6.321, 5.752], [1.273, 1.81, 5.741], [1.281, 5.414, 5.737], [-1.281, 5.415, 5.738], [-1.279, 1.81, 5.74], [-3.836, 5.421, 5.739], [-1.278, 9.032, 5.74], [2.559, 3.619, 6.989], [-2.561, 7.236, 6.984], [-0.002, 7.225, 6.993], [-2.559, 3.621, 6.994], [-0.009, 3.62, 6.99], [-0.001, 0.008, 6.991], [3.834, 4.521, 7.023], [1.273, 0.905, 7.019], [1.27, 8.131, 7.024], [-1.284, 4.519, 7.025], [1.275, 4.51, 7.02], [-1.28, 8.128, 7.028], [1.276, 1.81, 8.319], [-0.001, 2.686, 8.33], [-1.279, 9.041, 8.316], [2.555, 6.293, 8.328], [1.282, 5.413, 8.32], [-1.276, 1.807, 8.33], [-2.557, 6.296, 8.322], [2.558, 2.681, 8.331], [-1.28, 5.41, 8.33], [0.0, 6.289, 8.332], [-0.006, 9.908, 8.334], [-3.836, 5.415, 8.327], [-2.568, 7.39, 9.339], [0.001, 3.792, 9.338], [0.001, 0.184, 9.343], [-2.545, 3.793, 9.333], [2.564, 3.792, 9.346], [0.014, 7.386, 9.344], [-3.827, 8.065, 9.567], [-1.271, 4.448, 9.581], [3.836, 4.454, 9.575], [1.28, 4.45, 9.578], [1.282, 8.052, 9.566], [-1.276, 8.051, 9.575], [-1.33, 8.176, 11.858], [0.177, 5.889, 12.339], [1.957, 2.757, 12.579], [0.663, 9.423, 13.162], [-2.055, 3.914, 13.167], [2.292, 5.069, 13.948], [-1.822, 7.604, 14.366], [-0.109, 1.325, 14.284], [0.809, 7.298, 15.054], [-0.084, 4.676, 15.39], [2.624, 2.92, 15.66], [-3.204, 5.744, 16.387], [2.806, 6.188, 16.546], [0.347, 2.497, 17.095], [-0.488, 7.262, 17.499], [4.768, 3.549, 17.707], [-1.227, 4.729, 18.19], [1.464, 4.571, 18.657], [-2.759, 8.679, 18.771], [1.587, 7.875, 19.573], [-0.858, 2.474, 19.747]]}, "structure_relaxed_in_r2scan": {"lattice_angstrom": [[5.11, 3.613, 0.0], [-5.11, 7.227, 0.0], [-0.705, 0.481, 34.669]], "species": ["Pd", "Sn", "Sn", "Pd", "Sn", "Sn", "Sn", "Sn", "Pd", "Pd", "N", "N", "N", "N", "N", "N", "B", "B", "B", "B", "B", "B", "N", "N", "N", "N", "N", "N", "B", "B", "B", "B", "B", "B", "N", "N", "N", "N", "N", "N", "B", "B", "B", "B", "B", "B", "B", "B", "N", "B", "N", "N", "B", "N", "N", "B", "B", "N", "N", "N", "N", "B", "B", "N", "B", "B", "B", "B", "N", "N", "N", "N", "N", "N", "N", "N", "B", "B", "B", "B", "B", "B", "N", "N", "N", "N", "N", "N", "B", "B", "B", "B", "B", "B", "N", "N", "N", "N", "N", "N", "B", "B", "B", "B", "B", "B", "N", "N", "N", "N", "N", "N", "B", "B", "B", "B", "B", "B", "N", "N", "N", "N", "N", "N", "B", "B", "B", "B", "B", "B", "N", "N", "N", "N", "N", "N", "B", "B", "B", "B", "B", "B", "N", "B", "N", "N", "B", "N", "B", "B", "N", "N", "B", "B", "N", "N", "N", "N", "N", "N", "B", "B", "B", "B", "B", "B", "B", "B", "B", "B", "B", "B", "N", "N", "N", "N", "N", "N", "B", "N", "B", "N", "B", "B", "N", "N", "B", "N", "N", "B", "B", "B", "B", "B", "B", "B", "N", "N", "N", "N", "N", "N", "Pd", "Sn", "Sn", "Sn", "Sn", "Pd", "Sn", "Sn", "Pd", "Sn", "Sn", "Sn", "Sn", "Pd", "Sn", "Sn", "Pd", "Sn", "Sn", "Sn", "Sn"], "cartesian_positions_angstrom": [[-1.025, 10.187, -14.132], [-3.478, 6.3, -13.548], [-0.166, 5.372, -13.742], [2.549, 5.219, -13.36], [1.699, 2.714, -12.687], [-0.7, 7.955, -12.54], [-0.679, 0.642, -11.498], [-2.59, 3.717, -11.709], [-0.008, 4.277, -11.297], [-3.075, 7.812, -11.26], [-2.574, 6.29, -9.582], [2.542, 6.262, -9.586], [0.039, 2.721, -9.568], [-0.001, 6.279, -9.555], [-0.011, 9.862, -9.558], [2.593, 2.691, -9.531], [1.323, 1.918, -9.527], [-1.266, 5.541, -9.463], [1.256, 5.554, -9.406], [-1.288, 9.187, -9.346], [-1.242, 1.889, -9.546], [-3.839, 5.587, -9.364], [-1.28, 4.499, -8.327], [1.28, 8.113, -8.327], [-3.83, 8.125, -8.309], [-1.28, 8.104, -8.308], [3.853, 4.521, -8.308], [1.293, 4.507, -8.311], [-0.004, 7.227, -8.331], [-2.545, 3.607, -8.347], [2.58, 3.636, -8.322], [0.004, 0.024, -8.31], [0.015, 3.615, -8.333], [-2.563, 7.236, -8.315], [2.562, 6.325, -7.031], [-2.55, 6.323, -7.011], [0.002, 6.317, -7.018], [0.007, 9.934, -7.01], [0.015, 2.718, -7.018], [2.568, 2.712, -7.005], [-1.273, 5.411, -7.02], [1.285, 1.811, -7.02], [1.284, 5.422, -7.017], [-1.26, 1.813, -7.031], [-1.275, 9.034, -6.995], [-3.826, 5.42, -7.001], [-2.558, 7.23, -5.737], [-0.005, 7.218, -5.749], [1.276, 8.118, -5.747], [-2.552, 3.607, -5.752], [3.835, 4.519, -5.747], [-1.278, 4.508, -5.746], [-0.001, 0.004, -5.74], [1.278, 4.52, -5.745], [1.276, 0.904, -5.738], [0.004, 3.612, -5.748], [2.557, 3.62, -5.746], [-1.278, 8.127, -5.734], [-2.56, 6.316, -4.463], [-0.003, 6.317, -4.465], [0.001, 9.932, -4.464], [1.278, 5.418, -4.471], [-1.274, 1.805, -4.475], [2.556, 6.319, -4.469], [-3.835, 5.413, -4.472], [-1.28, 9.036, -4.465], [1.281, 1.809, -4.468], [-1.281, 5.416, -4.474], [0.003, 2.708, -4.464], [2.556, 2.712, -4.467], [1.278, 8.13, -3.194], [1.278, 0.903, -3.194], [3.832, 4.517, -3.194], [-1.278, 4.517, -3.194], [-1.278, 8.13, -3.194], [1.278, 4.517, -3.194], [-2.555, 7.227, -3.194], [2.555, 3.613, -3.194], [0.0, 3.613, -3.194], [0.0, 7.227, -3.194], [-5.11, 7.227, -3.194], [-2.555, 3.613, -3.194], [-2.555, 6.323, -1.916], [2.555, 2.71, -1.916], [0.0, 2.71, -1.916], [0.0, 6.323, -1.916], [0.0, 9.936, -1.916], [2.555, 6.323, -1.916], [-1.278, 9.033, -1.916], [-1.278, 1.807, -1.916], [1.278, 5.42, -1.916], [-3.832, 5.42, -1.916], [1.278, 1.807, -1.916], [-1.278, 5.42, -1.916], [-1.278, 8.13, -0.639], [3.832, 4.517, -0.639], [1.278, 4.517, -0.639], [1.278, 8.13, -0.639], [1.278, 0.903, -0.639], [-1.278, 4.517, -0.639], [-5.11, 7.227, -0.639], [0.0, 3.613, -0.639], [-2.555, 3.613, -0.639], [-2.555, 7.227, -0.639], [2.555, 3.613, -0.639], [0.0, 7.227, -0.639], [0.0, 9.936, 0.639], [0.0, 2.71, 0.639], [2.555, 6.323, 0.639], [-2.555, 6.323, 0.639], [2.555, 2.71, 0.639], [0.0, 6.323, 0.639], [1.278, 1.807, 0.639], [1.278, 5.42, 0.639], [-1.278, 5.42, 0.639], [-1.278, 9.033, 0.639], [-1.278, 1.807, 0.639], [-3.832, 5.42, 0.639], [1.278, 0.903, 1.916], [1.278, 4.517, 1.916], [-1.278, 4.517, 1.916], [-1.278, 8.13, 1.916], [3.832, 4.517, 1.916], [1.278, 8.13, 1.916], [2.555, 3.613, 1.916], [-2.555, 3.613, 1.916], [0.0, 7.227, 1.916], [-5.11, 7.227, 1.916], [0.0, 3.613, 1.916], [-2.555, 7.227, 1.916], [2.555, 2.71, 3.194], [2.555, 6.323, 3.194], [0.0, 6.323, 3.194], [0.0, 9.936, 3.194], [0.0, 2.71, 3.194], [-2.555, 6.323, 3.194], [-1.278, 1.807, 3.194], [-1.278, 5.42, 3.194], [-3.832, 5.42, 3.194], [1.278, 1.807, 3.194], [1.278, 5.42, 3.194], [-1.278, 9.033, 3.194], [-1.276, 4.514, 4.468], [2.56, 3.616, 4.465], [1.28, 4.515, 4.469], [1.279, 0.903, 4.469], [0.003, 3.613, 4.467], [3.838, 4.519, 4.472], [0.002, 0.001, 4.465], [-2.557, 7.225, 4.465], [1.277, 8.128, 4.468], [-1.28, 8.127, 4.47], [-2.555, 3.612, 4.468], [-0.0, 7.225, 4.468], [2.559, 2.705, 5.744], [0.004, 2.704, 5.746], [-2.555, 6.317, 5.742], [0.0, 9.93, 5.742], [0.001, 6.318, 5.75], [2.557, 6.316, 5.747], [1.282, 1.802, 5.747], [1.28, 5.414, 5.747], [-1.278, 5.414, 5.746], [-1.275, 1.803, 5.749], [-3.831, 5.414, 5.744], [-1.276, 9.029, 5.745], [2.557, 3.618, 7.003], [-2.553, 7.224, 7.002], [0.003, 7.231, 7.01], [-2.551, 3.616, 7.004], [0.003, 3.615, 7.004], [0.003, 0.004, 7.0], [3.835, 4.514, 7.017], [1.283, 0.9, 7.018], [1.28, 8.129, 7.015], [-1.274, 4.516, 7.017], [1.28, 4.514, 7.017], [-1.278, 8.128, 7.021], [1.282, 1.808, 8.351], [0.006, 2.686, 8.327], [-1.275, 9.042, 8.337], [2.557, 6.3, 8.328], [1.281, 5.42, 8.349], [-1.275, 1.809, 8.352], [-2.549, 6.3, 8.324], [2.561, 2.689, 8.328], [-1.271, 5.421, 8.349], [0.004, 6.302, 8.328], [0.0, 9.913, 8.325], [-3.829, 5.42, 8.347], [-2.564, 7.388, 9.357], [0.001, 3.786, 9.358], [-0.0, 0.173, 9.363], [-2.549, 3.788, 9.361], [2.559, 3.782, 9.376], [0.019, 7.383, 9.378], [-3.832, 8.058, 9.562], [-1.273, 4.454, 9.563], [3.835, 4.453, 9.564], [1.278, 4.451, 9.562], [1.287, 8.07, 9.56], [-1.275, 8.06, 9.568], [-1.277, 8.473, 11.844], [0.269, 6.159, 12.504], [1.858, 2.803, 12.734], [0.646, 9.484, 13.409], [-2.081, 3.829, 13.232], [2.13, 5.021, 14.255], [-1.887, 7.599, 14.311], [-0.239, 1.338, 14.517], [0.691, 7.294, 15.17], [-0.27, 4.605, 15.494], [2.5, 2.817, 15.84], [-3.27, 5.723, 16.552], [2.669, 6.16, 16.726], [0.229, 2.452, 17.289], [-0.615, 7.322, 17.57], [4.703, 3.467, 18.025], [-1.287, 4.697, 18.272], [1.388, 4.572, 18.807], [-2.874, 8.667, 18.993], [1.512, 7.886, 19.658], [-0.895, 2.471, 19.934]]}}], "notes_on_the_results": {"notes": ["the search could add or remove atoms at the chemical potentials given, as if from a reservoir, and the interface energy includes what that gained; had the two crystals been their only source, with pure elements left over, the same cells would give 3.55 J/m², or less if those elements reacted in turn"]}, "run_times": ["structure search with the learned potential PET-MAD (223 atoms): 1,371 s on 16 vCPUs (AMD EPYC).", "r²SCAN relaxation in our DFT code (223 atoms): 533 s on 16 vCPUs (Intel Xeon).", "r²SCAN single point in our DFT code (223 atoms): 503 s on 16 vCPUs (AMD EPYC)."]}